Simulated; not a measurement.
{"formula": "K2LiLuCl6", "space_group": "Fm-3m", "property": "refractive index and optical absorption", "method": {"name": "r²SCAN+rVV10 by independent particles, moved to HSE06's gap, without excitons, local fields, phonons or spin–orbit coupling", "program": "dft", "known_error": "In our tests on 54 crystals with direct gaps over 1.2 eV, it missed the refractive index measured below the gap by 3% on average, while Abbe numbers were about a quarter too high, and absorption near the edge was often only half the measured."}, "notes": ["The onsets rest on HSE06's gap, which is too narrow in such halides, and leave out excitons, which lower a real edge and so take back part of that error. In our tests on five, that gap lay from 1.5 eV under the measured edge of absorption to 0.3 above it.", "The remaining notes are on the crystal's structure and ground state.", "The gap of a halide in r²SCAN+rVV10 is typically 25 to 35% too narrow, by our tests."], "caution": "Some of these results are doubtful; see the notes after them.", "structure": {"cell": {"a": 10.083}, "sites": [["K", "8c", 0.25, 0.25, 0.25], ["Li", "4a", 0, 0, 0], ["Lu", "4b", 0.5, 0.5, 0.5], ["Cl", "24e", 0.2471, 0, 0]], "relaxed_in": "r²SCAN+rVV10", "starting_structure": "a calculated one from the Materials Project"}, "values": {"refractive_index_at_long_wavelengths": 1.7, "electronic_permittivity": 2.88, "refractive_index_at_589_nm": 1.72, "abbe_number": 43, "onset_of_direct_absorption_at_1_per_μm_eV": 6.69, "onset_above_band_gap_eV": 0.16, "onset_of_direct_absorption_at_10_per_μm_eV": 6.84, "direct_absorption_at_589_nm_per_μm": 0, "efficiency_of_an_ideal_solar_cell_0.5_μm_thick_by_direct_absorption_percent": 0.0}, "ground_state": {"method": "r²SCAN+rVV10", "program": "dft", "energy_above_hull_meV_per_atom": 22, "magnetic_order": "none"}, "notes_on_the_results": {"notes": ["Every transition is moved up by 0.72 eV, which makes the least direct gap 6.53 eV, as in HSE06. That is also its band gap.", "The transition across r²SCAN+rVV10's least direct gap, at Γ, is forbidden or nearly so: its Kane energy 2|p|²/m is under 0.01 eV. The first transition at that point whose mean Kane energy is 1 eV or more lies 0.28 eV higher.", "Up to 14 eV, the mean ε₂, smoothed by 0.1 eV, has peaks of 4.8 at 7.2 eV, 5.8 at 10.1 eV, 3.5 at 11.4 eV and 2.9 at 13.4 eV.", "Spin–orbit coupling, which is left out, narrows the band gap by 0.09 eV, and may move the onsets by as much."]}, "run_times": {"this_property": ["HSE06 single point with band energies (10 atoms, 3×3×3 k-mesh, bands at 3 k-points): 17 s on 16 vCPUs (AMD EPYC).", "r²SCAN+rVV10 single point with independent-particle optics (10 atoms, 4×4×4 k-mesh, 100 bands, k·p interpolation between the k-points): 41 s on 4 vCPUs (Intel Xeon).", "r²SCAN+rVV10 single point with independent-particle optics (10 atoms, 4×4×4 k-mesh, 1 k-point for the optics, 35 empty bands): 35 s on 4 vCPUs (Intel Xeon).", "Together these used 9.6 vCPU-minutes."]}}